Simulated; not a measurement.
{"formula": "PbTe", "space_group": "Fm-3m", "property": "Seebeck coefficient against doping and temperature", "of": {"carriers": "holes"}, "method": {"name": "Boltzmann equation at a constant relaxation time, on HSE06's bands with spin–orbit coupling, as our own script fitted them to its levels and r²SCAN's", "program": "The DFT code and BoltzTraP2 26.3.1", "known_error": "In our tests on five undoped semimetals at 300 K, it had the wrong sign in two, and missed the measured coefficients by 8 to 79 μV/K, while it gave another, Fe₂VAl, a false gap of about 1 eV. In our tests on 16 doped crystals with gaps under 1 eV in r²SCAN, it missed 66 measured coefficients by 20 μV/K in the median, and nine in ten by under 70."}, "notes": ["BoltzTraP2 interpolated the bands from 260 k-points that symmetry leaves distinct, and misses further points near the edges by about 2 meV.", "The undoped values hang on the gap, and the coefficient above all on the assumption that electrons and holes have the same relaxation time. At 300 K they hold only for a perfect crystal, since a real one's defects can outnumber so few carriers.", "Each mass is that of one parabolic band with as many holes and the same conductivity or Seebeck coefficient. Those are of the holes alone, and count the undoped crystal's own among them.", "While one sign of carrier conducts, the coefficient depends on how the relaxation time changes with energy, and not on its length. The second set of values has scattering in proportion to the density of states, which in doped crystals missed measurements by more, nearly always falling short, and sometimes had the wrong sign.", "The highest power factor is sought among the dopings of 10¹⁷ to 10²¹ per cm³ that give the coefficient the carriers' own sign, and leave the Fermi level within 0.5 eV of the gap.", "Doping only moves the Fermi level in the static crystal's bands, which is crude at 10²¹ per cm³. Phonon drag and polarons are left out, and whether the crystal can be so doped or so heated isn't calculated.", "The remaining notes are on the crystal's structure and ground state.", "The ground state's two gaps alone don't show whether spin–orbit coupling has inverted the bands.", "Without spin–orbit coupling, the gap in r²SCAN+rVV10 of a compound of Pb, Bi or Po can be far wider than the real one, as it is in PbTe and Bi₂Te₃.", "With spin–orbit coupling a gap in r²SCAN+rVV10 is usually too narrow, unless the bands are inverted, so it needn't be nearer the real one than the gap without."], "caution": "Some of these results are doubtful; see the notes after them.", "structure": {"cell": {"a": 6.492}, "sites": [["Pb", "4a", 0, 0, 0], ["Te", "4b", 0.5, 0.5, 0.5]], "relaxed_in": "r²SCAN+rVV10", "starting_structure": "a measured one from the Crystallography Open Database"}, "values": {"net_doping_per_cm3": [1e+18, 1e+19, 1e+20, 1e+21], "seebeck_coefficient_microvolt_per_K": {"300 K": [293, 147, 133, 49], "600 K": [80, 316, 222, 96], "900 K": [3, 156, 280, 138]}, "seebeck_coefficient_with_scattering_by_density_of_states_microvolt_per_K": {"300 K": [205, 50, -30, 26], "600 K": [-90, 108, 23, 27], "900 K": [-113, -81, 52, 29]}, "conductivity_over_relaxation_time_1e18_per_ohm_m_s": {"300 K": [0.45, 3.5, 20, 140], "600 K": [0.88, 2.4, 18, 130], "900 K": [3.6, 3.7, 15, 120]}, "undoped_seebeck_coefficient_microvolt_per_K": {"300 K": -46, "600 K": -34, "900 K": -14}, "undoped_seebeck_coefficient_with_scattering_by_density_of_states_microvolt_per_K": {"300 K": -133, "600 K": -135, "900 K": -114}, "undoped_conductivity_over_relaxation_time_1e18_per_ohm_m_s": {"300 K": 0.045, "600 K": 0.91, "900 K": 3.6}, "undoped_carriers_of_each_sign_per_cm3": {"300 K": 4.2e+16, "600 K": 1.4e+18, "900 K": 7.5e+18}, "fermi_level_below_the_valence_band_top_eV": {"300 K": [-0.02, 0.06, 0.17, 0.32], "600 K": [-0.11, -0.02, 0.12, 0.31], "900 K": [-0.16, -0.11, 0.05, 0.28]}, "conductivity_mass_in_electron_masses": {"300 K": [0.064, 0.081, 0.14, 0.2], "600 K": [0.12, 0.12, 0.16, 0.22], "900 K": [0.17, 0.17, 0.19, 0.24]}, "seebeck_mass_in_electron_masses": {"300 K": [0.21, 0.28, 1.1, 1.6], "600 K": [0.65, 0.73, 1.2, 1.7], "900 K": [1.2, 1.3, 1.5, 1.8]}, "highest_power_factor_over_relaxation_time_1e10_W_per_m_K2_s": {"300 K": 65, "600 K": 140, "900 K": 230}, "doping_at_that_power_factor_per_cm3": {"300 K": 3e+20, "600 K": 5e+20, "900 K": 9e+20}, "seebeck_coefficient_at_that_power_factor_microvolt_per_K": {"300 K": 107, "600 K": 140, "900 K": 148}, "gap_of_these_bands_eV": 0.2}, "ground_state": {"method": "r²SCAN+rVV10", "program": "dft", "energy_above_hull_meV_per_atom": 0, "magnetic_order": "none"}, "notes_on_the_results": {"notes": ["The bands are r²SCAN's, corrected by a fit to HSE06's own levels at 58 k-points. Near the edges the fit misses a point that is left out of it by about 1 meV, on average.", "The bands have a gap of 0.20 eV, against a gap of 0.10 eV in r²SCAN with spin–orbit coupling.", "Within 0.3 eV of their top, the valence bands have maxima at L (4 valleys) and at a point near k = (0.37, 0.37, 0) (12 valleys, 0.19 eV lower). Here k is in the reciprocal axes of the conventional cell. Valleys with a barrier of under 15 meV between them count as one.", "The undoped crystal's own electrons and holes change the coefficient by 10 μV/K or more up to 10¹⁹ per cm³ at 600 K and up to 10²⁰ at 900 K, and the second set's often at heavier doping and lower temperature too. Those values hang on the gap, and on giving electrons and holes the same relaxation time."]}, "run_times": {"this_property": ["r²SCAN single point, 2 runs (2 atoms): 1 s (5×5×5 k-mesh) and 2 s (8×8×8 k-mesh) on 4 vCPUs (Intel Xeon).", "r²SCAN single point with band energies, 2 runs (2 atoms, 5×5×5 k-mesh): 1 s (bands at 13 k-points) and 2 s (bands at 47 k-points) on 4 vCPUs (Intel Xeon).", "r²SCAN+SOC single point with band energies, 8 runs (2 atoms, 5×5×5 k-mesh): from 4 s (bands at 4 k-points) to 18 s (bands at 92 k-points) on 4 vCPUs, summing to 77 s.", "Gaussian-process model of a hybrid's correction to the bands, 3 runs: 1 to 2 s each on 4 vCPUs (AMD EPYC), summing to 4 s.", "HSE06+SOC single point with band energies, 2 runs (2 atoms, 5×5×5 k-mesh, light settings): 2.4 min (bands at 20 k-points) and 3.0 min (bands at 28 k-points) on 16 vCPUs (AMD EPYC).", "BoltzTraP2, band interpolation and Boltzmann transport (2 atoms, 3 bands, 260 irreducible k-points): 13 s on 4 vCPUs (AMD EPYC).", "BoltzTraP2, band interpolation and search for valleys (2 atoms, 3 bands, 260 irreducible k-points): 13 s on 4 vCPUs (AMD EPYC).", "Together these used 94 vCPU-minutes."]}}